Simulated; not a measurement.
{"formula": "HoPt2In", "space_group": "P6_3/mmc", "property": "Raman spectrum", "method": {"name": "harmonic modes at Γ, from force constants by perturbation theory in r²SCAN", "program": "Our DFT code, with our own scripts for the modes and their symmetries", "known_error": "In our tests on 8 metals, half of 23 measured Raman lines were met within 2.1%, but three were 13 to 15% off."}, "notes": ["The lines' areas aren't calculated.", "The k-points can move a metal's low modes far: in our tests a denser mesh raised one by half in one metal, and made a large imaginary one real in another.", "Our tests of these vibrations against measurement had no crystal with a partly filled 4f shell in the core.", "The values leave out spin–orbit coupling.", "The remaining notes are on the crystal's structure and ground state.", "Ho is calculated as trivalent, with its 4f electrons held in the core, so their moment and levels are left out. Its PAW file is pslibrary's, regenerated with an added f projector that was set by agreement with VASP.", "The ground state's values with spin–orbit coupling are our DFT code's without it, plus the changes that VASP finds in r²SCAN, since our DFT code can't add it with our PAW files that hold 4f electrons in the core."], "caution": "Some of these results are doubtful; see the notes after them.", "structure": {"cell": {"a": 4.532, "c": 8.964}, "sites": [["Ho", "2c", "1/3", "2/3", 0.25], ["Pt", "4f", "1/3", "2/3", 0.5917], ["In", "2a", 0, 0, 0]], "relaxed_in": "r²SCAN", "starting_structure": "a calculated one from the Open Quantum Materials Database"}, "values": {"lines_allowed_by_symmetry": 4, "strongest_line_cm-1": null, "strongest_line_percent_of_area": null, "strongest_line_efficiency_1e-9_per_cm_per_sr": null, "total_efficiency_1e-9_per_cm_per_sr": null, "lines": [{"frequency_cm-1": 78, "symmetry": "E2g", "kinetic_energy_and_motion": "Ho 55%, Pt 45%"}, {"frequency_cm-1": 94, "symmetry": "E1g", "kinetic_energy_and_motion": "Pt 100%"}, {"frequency_cm-1": 110, "symmetry": "A1g", "kinetic_energy_and_motion": "Pt 100%"}, {"frequency_cm-1": 111, "symmetry": "E2g", "kinetic_energy_and_motion": "Pt 55%, Ho 45%"}], "optical_modes_by_where_symmetry_allows_them": {"Raman": "A1g + E1g + 2E2g", "infrared": "2A2u + 2E1u", "neither Raman nor infrared": "2B1g + 2B2u + 2E2u"}}, "ground_state": {"method": "r²SCAN", "program": "our DFT code", "energy_above_hull_meV_per_atom": 0, "magnetic_order_without_4f_moments": "none"}, "notes_on_the_results": {"notes": ["In r²SCAN the crystal has no gap, so any laser would be in resonance.", "A separate calculation of its harmonic spectrum, by frozen waves, found no imaginary mode at its own wavevectors."]}, "run_times": {"this_property": ["Our DFT code, r²SCAN DFPT Γ-point phonons with their ground state (8 atoms, 726 k-points): 6.3 min on 16 vCPUs (Intel Xeon)."]}}